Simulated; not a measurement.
{"material": "Fm-3m Pd(110) on Pm-3m YbIn(110)", "family": "joints between two conductors", "design": {"substrate": "YbIn", "film": "Pd", "fit": 1}, "method": "One abrupt interface between two stoichiometric slabs in vacuum, at 0 K, with the film strained to the substrate. Indices are on the axes of each space group's standard setting. Each crystal was relaxed beforehand in r²SCAN+rVV10 in VASP. The learned potential PET-MAD ranked its faces and endings, and with D3 chose the arrangement, and but for magnetic metals and some other magnets set the film's thinning and inner displacements and each slab's far face, which DFT holds as they are. r²SCAN+rVV10 in our DFT code (PAW, 480 eV, dipole correction) relaxed up to 6 Å on each side of the interface, and the same atoms of each slab alone, for up to three pairs of endings. The values are those of the pair with the highest work of separation less the cost of its two cuts, which is the potential's less what the bare slabs gain in DFT.", "check_against_measurements": {"summary": "The works were compared with published values for 30 pairs. The 6 pairs of solid elements, whose values rest on estimated surface energies, were 0.27 J/m² off (root mean square), but the 24 of a metal on a carbide, nitride or boride, mostly measured as liquid drops and then raised by 28% (the median by which the solid metals' calculated surface energies exceed their liquids' measured surface tensions), were 1.3 J/m² too high on average, and their differences hardly beat predicting none (1.15 against 1.26 J/m²). The work functions of 41 faces, nearly all of elements, were 0.31 eV off, and 0.11 eV too low on average. Works between other compounds, and the distance, are unchecked. About a fifth of the library was added after this comparison: most of its magnets, ordered alloys and semimetals, every crystal of over 24 atoms, and those with Pr, Nd or a noble gas.", "properties": {"work of separation": {"bar": "missed, with an error in a change of 1.18 J/m², against a bar of 0.45 and 1.44 for predicting no change", "least_change_taken_as_resolved": "1.45 J/m²"}, "contact potential": {"bar": "missed, with an error in a change of 0.41 eV, against a bar of 0.30 and 0.82 for predicting no change", "least_change_taken_as_resolved": "0.45 eV"}}}, "warnings": ["Nothing tests how far the two crystals would react in time, or whether this interface could be grown. Other faces, endings or oxygen contents can give very different values."], "substrate": {"formula": "YbIn", "space_group": "Pm-3m", "lattice_lengths_A": [3.741, 3.741, 3.741], "face": "(110)", "cells_in_the_ending": 1, "outer_planes_before_relaxing": "YbIn, YbIn at 2.6 Å", "on_the_relaxed_bare_face": "each element's outermost atom lies at a depth of 0.0 Å for Yb and 0.0 Å for In", "bare_work_function_eV": 3.7}, "film": {"formula": "Pd", "space_group": "Fm-3m", "lattice_lengths_A": [3.897, 3.897, 3.897], "face": "(110)", "cells_in_the_ending": 1, "outer_planes_before_relaxing": "Pd, Pd at 1.4 Å, Pd at 2.8 Å", "note": "The lattice lengths are the unstrained crystal's, and the bare levels the strained film's.", "bare_work_function_eV": 4.98}, "fit": "2 cells of Pd(110) on 1 of YbIn(110), with [001] along [001], in 19.8 Å² and 28 atoms; the film is strained by −4.0% and −4.0% in the plane and +5.7% along its normal", "values": {"work_of_separation_J_per_m2": 3.86, "shortest_distance_across_A": 2.66, "contact_potential_eV": 1.28}, "standard_errors": {}, "definitions": {"work_of_separation_J_per_m2": "The energy to part the interface into two relaxed slabs, with the film still strained.", "shortest_distance_across_A": "The shortest distance between an atom of the substrate and one of the film.", "contact_potential_eV": "The film's work function less the substrate's, on the bare faces that join."}, "search": ["the learned potential PET-MAD, with D3's dispersion, relaxed 32 placings, and has a work of separation of 3.57 J/m² for this one", "YbIn ends, before relaxing and in one cell of its face, in YbIn, YbIn at 2.6 Å", "the potential has no spin, and was given Ca in place of Yb"], "other_endings": [], "bonding": "shortest distance across 2.66 Å (Pd–In, the film's atom first); contacts within 1.17 times their covalent radii and 0.7 Å of both atoms' shortest: Pd–In 10.1 per nm² at 2.66–2.67 Å, Pd–Yb 25.3 per nm² at 2.85–3.14 Å", "structure": {"cell_A": [[3.741, 0.0, 0.0], [0.0, 5.29, 0.0], [0.0, 0.0, 38.4]], "symbols": "Yb In Yb In Yb In Yb In Yb In Pd Pd Pd Pd Pd Pd Pd Pd Pd Pd Pd Pd Pd Pd Pd Pd Pd Pd", "substrate_atoms": 10, "positions_from_the_learned_potential_A": [[3.74, 0.01, 6.82], [1.87, 2.65, 7.2], [3.74, 2.65, 9.87], [1.87, 0.0, 9.57], [0.0, 0.0, 12.5], [1.87, 2.65, 12.5], [0.0, 2.69, 15.12], [1.88, 0.04, 15.38], [0.01, 5.03, 18.32], [1.88, 2.38, 17.73], [1.88, 1.05, 31.58], [0.01, 2.37, 30.18], [1.88, 1.05, 28.71], [0.01, 2.38, 27.25], [1.88, 1.05, 25.81], [0.01, 2.38, 24.36], [1.88, 1.05, 22.91], [0.01, 2.38, 21.47], [1.88, 1.07, 20.03], [1.88, 3.7, 31.58], [0.01, 5.02, 30.18], [1.88, 3.7, 28.71], [0.01, 5.02, 27.25], [1.88, 3.7, 25.81], [0.0, 5.02, 24.36], [1.88, 3.7, 22.91], [0.0, 5.02, 21.46], [1.88, 3.69, 20.03]], "relaxed_positions_A": [[3.74, 0.01, 6.82], [1.87, 2.65, 7.2], [3.74, 2.65, 9.87], [1.87, 0.0, 9.57], [0.0, 0.0, 12.5], [1.87, 2.65, 12.5], [0.0, 2.66, 15.12], [1.87, 0.0, 15.33], [0.0, 5.06, 18.27], [1.87, 2.42, 17.65], [1.88, 1.07, 31.56], [0.0, 2.39, 30.16], [1.87, 1.07, 28.69], [0.0, 2.39, 27.23], [1.87, 1.07, 25.79], [0.0, 2.4, 24.34], [1.87, 1.07, 22.88], [0.0, 2.4, 21.44], [1.87, 1.09, 19.96], [1.88, 3.71, 31.56], [0.0, 5.04, 30.16], [1.87, 3.72, 28.69], [0.0, 5.04, 27.23], [1.87, 3.72, 25.79], [0.0, 5.04, 24.33], [1.87, 3.72, 22.88], [0.0, 5.04, 21.41], [1.87, 3.72, 19.97]], "largest_force_eV_per_A": 0.016}, "run_times": ["structure search with the learned potential PET-MAD and D3 (28 atoms): 88 s on 16 vCPUs (AMD EPYC).", "r²SCAN+rVV10 relaxation of a slab in our DFT code, 2 runs (10 to 28 atoms): 68 to 851 s each on 16 vCPUs (AMD EPYC, Intel Xeon).", "r²SCAN+rVV10 single point of a slab in our DFT code, 2 runs (10 to 28 atoms): 55 to 966 s each on 16 vCPUs (AMD EPYC, Intel Xeon).", "r²SCAN+rVV10 relaxation of a slab in our DFT code (18 atoms): 35 s on 16 vCPUs (AMD EPYC).", "r²SCAN+rVV10 single point of a slab in our DFT code (18 atoms): 18 s on 16 vCPUs (AMD EPYC)."]}